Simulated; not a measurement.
{"formula": "Pt2In3", "space_group": "P-3m1", "property": "shifts of the vibrations at Γ with pressure", "method": {"name": "harmonic modes at Γ, from force constants by perturbation theory in r²SCAN, in cells with 2% less and more volume, with the shape and atoms relaxed", "program": "The DFT code, with our own scripts for the modes and their slopes", "known_error": "In our only test on a metal, Sb, the slope was nearly twice the measured one, while in 14 insulators without moments, half of 62 measured slopes, all under 10 cm⁻¹ per GPa, were met within 0.4."}, "notes": ["A Grüneisen parameter is −d ln ν/d ln V, and a slope is that times the frequency over the bulk modulus, both at zero pressure and 0 K.", "In our tests, two codes' Grüneisen parameters differed by up to 0.15 for lines above 170 cm⁻¹, and mostly by up to 0.4 for those from 90 to 150, and none under 90 was compared. For a line near 90 cm⁻¹ that pressure softens fast, they were −5.9 and −4.4.", "The k-points can move a metal's low modes far: in our tests a denser mesh raised one by half in one metal, and made a large imaginary one real in another.", "The values leave out spin–orbit coupling."], "caution": "Some of these results are doubtful; see the notes after them.", "values": {"highest_mode_slope_cm-1_per_GPa": 3.2, "highest_mode_gruneisen_parameter": 2.33, "least_gruneisen_parameter_of_modes_from_50_cm-1": 1.8, "modes": [{"frequency_cm-1": 67, "symmetry": "Eg", "allowed_in": "Raman", "gruneisen_parameter": 3.6, "slope_cm-1_per_GPa": 1.9, "kinetic_energy_and_motion": "Pt 78%, In 22%"}, {"frequency_cm-1": 90, "symmetry": "A1g", "allowed_in": "Raman", "gruneisen_parameter": 2.5, "slope_cm-1_per_GPa": 1.8, "kinetic_energy_and_motion": "Pt 81%, In 19%"}, {"frequency_cm-1": 95, "symmetry": "A2u", "allowed_in": "infrared", "gruneisen_parameter": 1.8, "slope_cm-1_per_GPa": 1.3, "kinetic_energy_and_motion": "In 82%, Pt 18%"}, {"frequency_cm-1": 106, "symmetry": "Eu", "allowed_in": "infrared", "gruneisen_parameter": 2.4, "slope_cm-1_per_GPa": 2.0, "kinetic_energy_and_motion": "In 69%, Pt 31%"}, {"frequency_cm-1": 134, "symmetry": "Eg", "allowed_in": "Raman", "gruneisen_parameter": 2.4, "slope_cm-1_per_GPa": 2.6, "kinetic_energy_and_motion": "In 78%, Pt 22%"}, {"frequency_cm-1": 162, "symmetry": "Eu", "allowed_in": "infrared", "gruneisen_parameter": 2.7, "slope_cm-1_per_GPa": 3.5, "kinetic_energy_and_motion": "In 84%, Pt 16%"}, {"frequency_cm-1": 170, "symmetry": "A2u", "allowed_in": "infrared", "gruneisen_parameter": 2.39, "slope_cm-1_per_GPa": 3.2, "kinetic_energy_and_motion": "In 71%, Pt 29%"}, {"frequency_cm-1": 176, "symmetry": "A1g", "allowed_in": "Raman", "gruneisen_parameter": 2.33, "slope_cm-1_per_GPa": 3.2, "kinetic_energy_and_motion": "In 81%, Pt 19%"}], "bulk_modulus_GPa": 128, "percent_change_of_axes_for_1_percent_of_volume": {"a": 0.35, "c": 0.3}}, "structure": {"cell": {"a": 4.566, "c": 5.569}, "sites": [["Pt", "2d", "1/3", "2/3", 0.1623], ["In", "1a", 0, 0, 0], ["In", "2d", "1/3", "2/3", 0.6504]], "relaxed_in": "r²SCAN", "starting_structure": "a calculated one from the Materials Project"}, "ground_state": {"method": "r²SCAN", "program": "dft", "energy_above_hull_meV_per_atom": 14, "magnetic_order": "none"}, "notes_on_the_results": {"notes": ["If it's really a metal, free electrons largely hide the infrared lines.", "A separate calculation of its harmonic spectrum, by frozen waves, found no imaginary mode at its own wavevectors."]}, "run_times": {"this_property": ["r²SCAN relaxation in a fixed cell, 7 runs (5 atoms, 972 k-points): from 7 s (3 steps) to 21 s (5 steps) on 16 vCPUs (AMD EPYC), summing to 99 s.", "r²SCAN DFPT Γ-point phonons with their ground state, 3 runs (5 atoms, 972 k-points): 2.1 to 2.2 min each on 16 vCPUs (AMD EPYC), summing to 6.4 min.", "Together these used 2.1 vCPU-hours."]}}